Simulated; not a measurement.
{"reaction": "Mo(NtBu)2Br2 → Mo(NtBu)2Br + Br", "what": "Loss of Br from dibromobis(tert-butylimido)molybdenum as a radical, in the gas", "ligands": {"NtBu": "tert-butylimido"}, "about": "Each species is calculated as one uncharged molecule in vacuum, in its lowest form found, whatever its form in a real solid, liquid or vapour. Molecules are chosen to fill series, and some have never been made.", "series": ["Loss of X from Mo(NtBu)2X2 as a radical, in the gas"], "method": {"program": "The DFT code, in Gaussian basis sets, with all electrons and scalar relativity (X2C).", "structures": "Shapes, conformers and spins were searched with the learned potential OrbMol-v2. The lowest few of each spin were then relaxed in PBE0-D3(BJ), which also gave the harmonic vibrations. That used x2c-TZVPPall on C and H, and the energies' basis on other atoms.", "energies": "Single points on those structures, each with a search for lower electronic states, in x2c-TZVPPall (quadruple zeta from K on) with added diffuse functions, and with no counterpoise correction. Open shells are unrestricted, and so is a singlet where that lowers it. Each species has the spin that is lowest in ωB97M-V, which is the main method. ωB97M(2) is a double hybrid. Its second-order term can fail badly for a partly filled d shell, above all in the first row.", "thermal_terms": "An ideal gas at 1 bar, of rigid rotors with PBE0-D3(BJ)'s unscaled harmonic vibrations. The entropy of modes under about 100 cm⁻¹ is damped by Grimme's formula. Only one conformer counts, so entropies and free energies of floppy molecules are rough. All the methods share these terms, and the spin–orbit shift.", "charges_and_bond_orders": "Intrinsic charges and spin populations come from the DFT code's own form of intrinsic atomic orbitals, and bond orders are Wiberg–Mayer indices in similar orbitals.", "spin_orbit_coupling": "Its shift is that of self-consistent two-component PBE0, in a triple-zeta basis with spin–orbit core potentials on heavy atoms. A light degenerate radical has its first-order lowering instead, and a free F, Cl or Br atom has its hydride's shift plus that lowering (an atom's from the DFT code's built-in PBE atom)."}, "check_against_measurements": "On 30 measured transition metals' bond enthalpies (nearly all to F, Cl or methyl, and none of them to Zr or Hf), ωB97M-V is off by a mean of 18 kJ/mol (4.8%), and passes the marks that were set beforehand. Its changes between like molecules are 23% off, and 47 of the 49 clear ones have the right sign. The other methods' mean errors are PBE0-D3(BJ) 3.7%, r²SCAN-D4 6.2%, ωB97M(2) 5.3%, CCSD(T) 3.8% on 25. CCSD(T)'s leaves out 1 case with a free Cu atom or opposed spins, withheld by a rule made after this check showed that such values can be far off.", "check_of_the_search": "Of 139 random reactions that were searched again, with 2.5 times the effort and other random starts, 0 of 263 species and 2 of 32 saddles came out over 4 kJ/mol lower. The largest fall in a barrier was 41 kJ/mol (13%). The reaction enthalpies moved by a mean of 0.1 kJ/mol (0.04%). That leaves out 1 whose repeat hadn't ended.", "products_less_reactants": {"enthalpy_at_298_K_kJ_per_mol": {"ωB97M-V": 332.4, "PBE0-D3(BJ)": 351.7, "r²SCAN-D4": 361.7, "ωB97M(2)": 360.7}, "agreement": "The 4 values agree on its sign. They span 29 kJ/mol, or 9% of ωB97M-V's.", "no_value": {"CCSD(T)": "A run failed, or lacked memory."}, "its_parts_kJ_per_mol": {"ωB97M-V electronic energy": 350.9, "spin–orbit shift": -15.4, "PBE0-D3(BJ) zero-point energy": -4.5, "heating to 298 K": 1.5}, "PBE0-D3(BJ)_entropy_at_298_K_J_per_mol_K": 151, "ωB97M-V_Gibbs_energy_at_1_bar_kJ_per_mol": {"298 K": 287, "500 K": 255, "700 K": 224}, "D3(BJ)_dispersion's_part_of_PBE0's_value_kJ_per_mol": 14.9}, "the_broken_bond_in_PBE0-D3(BJ)": {"ligand": "Br", "distances_Å": {"Mo–Br": 2.436}, "bond_order": 0.78, "relaxed_force_constant_N_per_m": 200, "ligand's_intrinsic_charge_e": -0.38, "ligand's_Bader_charge_e": -0.52, "electronic_energy_to_part_the_unrelaxed_fragments_kJ_per_mol": 390, "their_relaxation_afterwards_kJ_per_mol": {"the rest": -20, "the ligand": 0}}, "ceilings_on_the_rate": {"method": "A rough ceiling, as no path was searched: the equilibrium constant, times the rate at which the two products would rejoin if every collision of hard spheres 5 Å across did so, and at most kT/h. A barrier to rejoining, a change of spin or the need to line up makes the real rate lower, perhaps by powers of ten. It's the forward rate alone, in the high-pressure limit, so a small molecule at a reactor's pressure can be far slower, and a surface far faster. The rates aren't checked against measurements, and an error of 10 kJ/mol changes one 8-fold at 300 °C. The methods share their entropies, whose error can be tenfold too, and isn't in the spread.", "200 °C": {"log10_of_the_rate_per_s": {"ωB97M-V": -19.0, "PBE0-D3(BJ)": -21.1, "r²SCAN-D4": -22.2, "ωB97M(2)": -22.1}, "spread_across_methods_in_powers_of_ten": 3.2, "in_ωB97M-V": {"set_by": "the products' parting", "ΔH_kJ_per_mol": 332, "log10_of_the_prefactor_of_exp(−ΔH/RT)_per_s": 17.7}}, "300 °C": {"log10_of_the_rate_per_s": {"ωB97M-V": -12.6, "PBE0-D3(BJ)": -14.3, "r²SCAN-D4": -15.3, "ωB97M(2)": -15.2}, "spread_across_methods_in_powers_of_ten": 2.7, "in_ωB97M-V": {"set_by": "the products' parting", "ΔH_kJ_per_mol": 332, "log10_of_the_prefactor_of_exp(−ΔH/RT)_per_s": 17.6}}, "400 °C": {"log10_of_the_rate_per_s": {"ωB97M-V": -8.1, "PBE0-D3(BJ)": -9.6, "r²SCAN-D4": -10.4, "ωB97M(2)": -10.3}, "spread_across_methods_in_powers_of_ten": 2.3, "in_ωB97M-V": {"set_by": "the products' parting", "ΔH_kJ_per_mol": 331, "log10_of_the_prefactor_of_exp(−ΔH/RT)_per_s": 17.6}}}, "species": [{"species": "Mo(NtBu)2Br2", "name": "dibromobis(tert-butylimido)molybdenum", "formula": "C8H18Br2MoN2", "spin": "singlet", "starts_relaxed": {"by the learned potential": 32, "by DFT, until clearly higher": 1}, "in_PBE0-D3(BJ)": {"bonds_to_the_centre": [{"ligand": "NtBu", "count": 2, "distances_Å": {"Mo–N": 1.711}, "bond_order": 1.94, "relaxed_force_constant_N_per_m": 680, "ligand's_intrinsic_charge_e": -0.22}, {"ligand": "Br", "count": 2, "distances_Å": {"Mo–Br": 2.436}, "bond_order": 0.78, "relaxed_force_constant_N_per_m": 200, "ligand's_intrinsic_charge_e": -0.38}], "angles_degrees": {"Br–Mo–Br": [120], "Br–Mo–N": [107], "N–Mo–N": [110]}, "centre's_charge_e": {"intrinsic": 1.2, "Bader": 2.09}, "dipole_moment_D": 4.67, "highest_filled_level_eV": -7.18, "orbital_gap_eV": 4.83, "zero_point_energy_kJ_per_mol": 670.9, "entropy_at_298_K_J_per_mol_K": 583, "strongest_harmonic_infrared_bands_[cm⁻¹,km/mol]": [[1245, 108], [1267, 251], [1320, 129], [3056, 111], [3139, 101]], "atoms_Å": "Mo 0.000 0.000 0.000; C 3.752 -0.633 -1.338; C 3.028 0.458 -0.550; C 3.670 0.638 0.823; C 3.033 1.768 -1.333; N 1.673 0.020 -0.361; H 3.276 -0.784 -2.307; H 3.728 -1.576 -0.791; H 4.793 -0.349 -1.500; H 3.147 1.403 1.397; H 4.713 0.938 0.709; H 3.635 -0.296 1.385; H 2.528 1.642 -2.291; H 4.060 2.086 -1.520; H 2.525 2.554 -0.775; C -1.835 3.163 1.673; C -0.544 2.935 0.889; C 0.667 3.262 1.757; C -0.541 3.772 -0.389; N -0.512 1.549 0.516; H -1.852 2.542 2.569; H -1.912 4.210 1.971; H -2.701 2.909 1.061; H 0.693 2.615 2.635; H 0.616 4.300 2.091; H 1.593 3.126 1.198; H 0.371 3.599 -0.961; H -0.600 4.833 -0.137; H -1.394 3.514 -1.017; Br -0.291 -1.495 1.901; Br -1.162 -0.461 -2.092"}}, {"species": "Mo(NtBu)2Br", "name": "bromobis(tert-butylimido)molybdenum", "formula": "C8H18BrMoN2", "spin": "doublet", "⟨S²⟩_in_ωB97M-V": 0.764, "starts_relaxed": {"by the learned potential": 48, "by DFT, until clearly higher": 1}, "in_PBE0-D3(BJ)": {"bonds_to_the_centre": [{"ligand": "NtBu", "count": 2, "distances_Å": {"Mo–N": 1.724}, "bond_order": 1.96, "relaxed_force_constant_N_per_m": 673, "ligand's_intrinsic_charge_e": -0.3}, {"ligand": "Br", "count": 1, "distances_Å": {"Mo–Br": 2.457}, "bond_order": 0.71, "relaxed_force_constant_N_per_m": 181, "ligand's_intrinsic_charge_e": -0.47}], "angles_degrees": {"Br–Mo–N": [119], "N–Mo–N": [112]}, "centre's_charge_e": {"intrinsic": 1.06, "Bader": 1.82}, "centre's_intrinsic_spin_population": 1.16, "dipole_moment_D": 3.79, "highest_filled_level_eV": -6.3, "orbital_gap_eV": 3.87, "zero_point_energy_kJ_per_mol": 666.4, "entropy_at_298_K_J_per_mol_K": 560, "strongest_harmonic_infrared_bands_[cm⁻¹,km/mol]": [[1263, 268], [1314, 104], [3053, 130], [3135, 111], [3141, 113]], "atoms_Å": "Mo 0.000 0.000 0.000; C 1.328 0.809 -3.556; C 1.375 1.642 -2.278; C 0.429 2.836 -2.382; C 2.800 2.122 -2.007; N 0.957 0.817 -1.179; H 0.314 0.454 -3.746; H 1.985 -0.057 -3.471; H 1.654 1.409 -4.408; H 0.433 3.409 -1.453; H 0.741 3.492 -3.197; H -0.591 2.502 -2.576; H 3.475 1.270 -1.907; H 2.838 2.699 -1.083; H 3.154 2.750 -2.828; C -3.888 -0.961 -0.677; C -2.893 0.086 -1.174; C -2.696 -0.042 -2.682; C -3.379 1.489 -0.814; N -1.645 -0.134 -0.500; H -3.530 -1.966 -0.905; H -4.020 -0.879 0.402; H -4.857 -0.820 -1.161; H -1.990 0.708 -3.040; H -2.306 -1.029 -2.933; H -3.645 0.100 -3.204; H -3.501 1.585 0.265; H -4.340 1.687 -1.294; H -2.661 2.240 -1.148; Br 0.513 0.300 2.383"}}, {"species": "Br", "name": "bromine atom", "formula": "Br", "smiles": "[Br]", "spin": "doublet", "⟨S²⟩_in_ωB97M-V": 0.752}], "run_times": ["search over shapes, conformers and spins, with the learned potential OrbMol-v2, 2 runs (30 to 31 atoms): 153 to 248 s each on 4 vCPUs (AMD EPYC, Intel Xeon).", "PBE0-D3(BJ) relaxations and vibrations, in the DFT code, 2 runs (30 to 31 atoms): 376 to 575 s each on 16 vCPUs (AMD EPYC).", "single points in four functionals, with PBE0's charges and bond orders, in the DFT code, 2 runs (30 to 31 atoms): 177 to 252 s each on 16 vCPUs (AMD EPYC).", "PBE0-D3(BJ) relaxations and vibrations, in the DFT code (1 atoms): 7 s on 4 vCPUs (Intel Xeon).", "single points in four functionals, with PBE0's charges and bond orders, in the DFT code (1 atoms): 12 s on 4 vCPUs (Intel Xeon).", "PBE0 single points without and with spin–orbit coupling, in the DFT code, 2 runs (30 to 31 atoms): 18 to 106 s each on 16 vCPUs (AMD EPYC).", "CCSD(T) in a triple-zeta basis, and MP2 in a quadruple-zeta one, in the DFT code (31 atoms): 110 s on one H100.", "CCSD(T), not tried on CPUs once it had given no value on a GPU: 1 s on 4 vCPUs (AMD EPYC).", "PBE0 single points without and with spin–orbit coupling, in the DFT code (2 atoms): 3 s on 4 vCPUs (AMD EPYC).", "CCSD(T) in a triple-zeta basis, and MP2 in a quadruple-zeta one, in the DFT code (1 atoms): 4 s on 4 vCPUs (AMD EPYC).", "PBE0-D3(BJ) single points of the two unrelaxed fragments, in the DFT code (30 atoms): 20 s on 8 vCPUs (AMD EPYC)."]}